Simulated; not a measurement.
{"formula": "Rb3PaPu3S8", "space_group": "R-3m", "property": "refractive index and optical absorption", "method": {"name": "r²SCAN+rVV10 by independent particles, moved to HSE06's gap, without excitons, local fields, phonons or spin–orbit coupling", "program": "dft", "known_error": "We have no test on magnets, and in our tests on 54 other crystals with direct gaps over 1.2 eV, it missed the refractive index measured below the gap by 3% on average."}, "notes": ["Spin–orbit coupling, which is left out, splits a partly filled f shell, and may change the gap and this spectrum markedly.", "The onsets share the error of HSE06's gap. We have no test on such magnets, and in our tests on four magnetic dioxides of actinides HSE06 missed the measured gap by 0.3 eV on average.", "The remaining notes are on the crystal's structure and ground state.", "Few compounds of Pa have been made, so a missing competing phase is likelier than usual.", "A partly filled 5f shell has several states in r²SCAN, and a calculation can end in one that is up to 0.1 eV per atom above the lowest, with another gap and another ranking of the magnetic orders.", "The ground state's moments on protactinium and plutonium are the spins alone, without the orbital moments that spin–orbit coupling brings. The real moments on protactinium and plutonium, and their order, may be quite different, or they may vanish.", "r²SCAN puts the filled 5f levels of protactinium and plutonium too high and the empty ones too low, so the real gap may be much wider than r²SCAN's.", "r²SCAN+rVV10 can choose the wrong magnetic order, or give one to a crystal that really has none."], "caution": "Some of these results are doubtful; see the notes after them.", "values": {"refractive_index_at_long_wavelengths": 2.28, "electronic_permittivity": 5.19, "refractive_index_at_589_nm": 2.1, "refractive_index_at_589_nm_by_polarisation": {"across c": 2.13, "along c": 2.03}, "birefringence_at_long_wavelengths": 0.379, "birefringence_at_589_nm": 0.105, "abbe_number": null, "onset_of_direct_absorption_at_1_per_μm_eV": 1.63, "onset_above_band_gap_eV": 0.0, "onset_of_direct_absorption_at_10_per_μm_eV": 1.68, "direct_absorption_at_589_nm_per_μm": 0.58, "efficiency_of_an_ideal_solar_cell_0.5_μm_thick_by_direct_absorption_percent": 27.3}, "structure": {"cell": {"a": 8.244, "c": 23.019}, "sites": [["Rb", "9d", 0.5, 0, 0.5], ["Pa", "3a", 0, 0, 0], ["Pu", "9e", 0.5, 0, 0], ["S", "6c", 0, 0, 0.2692], ["S", "18h", 0.1617, 0.8383, 0.0634]], "relaxed_in": "r²SCAN+rVV10", "starting_structure": "a calculated one from the Alexandria database"}, "ground_state": {"method": "r²SCAN+rVV10", "program": "dft", "energy_above_hull_meV_per_atom": 9, "magnetic_order": "ferromagnetic", "kind_of_order_is_decided_in_this_method": false}, "notes_on_the_results": {"notes": ["Every transition is moved up by 1.39 eV, which makes the least direct gap 1.62 eV, as in HSE06. That is also its band gap.", "The transition across r²SCAN+rVV10's least direct gap, at Γ, is forbidden or nearly so: its Kane energy 2|p|²/m is under 0.01 eV. No transition at that point up to 3.0 eV higher has a mean Kane energy of 1 eV. But absorption is strong just above that gap, so the transition across the least direct gap doesn't describe the edge.", "Some polarisation reaches 1 per μm at 1.62 eV, and at 2.00 eV all of them do, a spread of 0.38 eV. By axis, it is first reached at 1.62 eV across c and 2.00 eV along c.", "Up to 9 eV, the mean ε₂, smoothed by 0.1 eV, has 5 peaks, of which the lowest in energy and the most prominent are 2.6 at 1.9 eV, 2.7 at 2.8 eV, 5.3 at 5.5 eV and 5.2 at 6.7 eV.", "Light of 589 nm lies above the direct gap, so the index there is the real part of a complex one, which we haven't tested and which can change fast with the wavelength. The mean index doesn't rise from 656 nm to 486, where it is 2.62 and 2.40, so it has no Abbe number.", "Sunlight (AM1.5G) offers 24.8 mA/cm² above the band gap of 1.62 eV, of which a film 500 nm thick on a mirror, with no reflection at its front, absorbs 22.4. With only the radiative loss of a perfect absorber with that gap, a film's efficiency would be 27.3%. That is as uncertain as the absorption near the edge.", "The shift exceeds the gap that it corrects, so the strength of the absorption near the edge is uncertain. Where that absorption is strong, the index is uncertain too, even at long wavelengths. In a magnet one shift for all transitions is crude, and those within an ion's own shell, which colour many such crystals, are missing. With Pa and Pu, spin–orbit coupling could lower the edge by anything from almost nothing to about 1.2 eV, and no value from this spectrum is corrected for that. If p, d or f levels of Pa and Pu form a band edge, spin–orbit coupling mixes them, which can brighten a weak or forbidden transition, though not one that parity forbids, and can shrink the spread between polarisations. r²SCAN+rVV10 misplaces the f levels of Pa and Pu, so the transitions from or to them are unreliable.", "The remaining notes are on the crystal's structure and ground state.", "The magnetic order is undecided, since the lowest states are too close to rank with confidence."]}, "run_times": {"this_property": ["HSE06 single point with band energies, 2 runs (15 atoms, 16 k-points, bands at 2 k-points, spin-polarised): 3.7 to 4.2 min each on 16 vCPUs (Intel Xeon).", "PBEsol+U single point, 6 runs (15 atoms, 9 k-points, spin-polarised): 31 s to 5.7 min each on 4 vCPUs (Intel Xeon), summing to 22 min.", "PBEsol+U search for the lowest filling of the orbitals (15 atoms, 9 k-points, spin-polarised, light settings): 3.2 min on 4 vCPUs (Intel Xeon).", "r²SCAN+rVV10 single point with independent-particle optics, 2 runs (15 atoms, 98 k-points, spin-polarised): 54 s (1 k-point for the optics, 68 empty bands) and 7.8 min (128 empty bands, k·p interpolation between the k-points) on 16 vCPUs (Intel Xeon).", "Together these used 6.1 vCPU-hours."]}}